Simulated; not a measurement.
{"formula": "Rb2IClF6", "space_group": "P1", "property": "orbital make-up of the electronic states", "method": {"name": "r²SCAN, with Löwdin's projections of the states", "program": "our DFT code", "known_error": "In our tests on 61 crystals, our DFT code and VASP agreed within 0.05 eV on a centre and 1 point on a share nine times in ten, but another choice of orbitals often changes a share by 10 to 60% of itself, and typically moves a centre by 0.1 eV, or by 0.3 for an early metal's d and 0.7 for a metal's p."}, "notes": ["Our DFT code projects the states on free atoms' orbitals, made orthogonal by Löwdin's method, and our own script averages over energy, so counts and shares are approximate.", "A shell's centre is the mean energy of the middle 80% of its filled states, over all its element's atoms, and its marks are the means around their 10% and 90% points. Its count includes its share of the bonds, so a formally empty shell has one too.", "What a shell has below the lowest energy that is counted, as in the 2s bands of N, O and F, is left out, so its count can be short.", "Energies are from the valence-band top, and states are counted down to −12 eV, or −17 for Rb 4p. A shell may have gaps between its marks, so its centre is a mean and needn't be a level. Weight in a distant band can pull a mark far out, and the centre too.", "The shares of the highest filled and the lowest empty state are means over any states that are degenerate with them. Those within 0.3 eV can differ, since a flatter band nearby can outweigh that state.", "The rest of the states lies in shells that aren't named, such as most elements' outer s, or in no orbital, as between the atoms. Most metals' empty p shells aren't projected on, so their neighbours' counts and shares take in part of that weight.", "These states are calculated without spin–orbit coupling, which would split I 5p and Rb 4p.", "The remaining notes are on the crystal's structure and ground state.", "The gap of a halide in r²SCAN is typically 25 to 35% too narrow, by our tests.", "With spin–orbit coupling a gap in r²SCAN is usually too narrow, so it needn't be nearer the real one than the gap without."], "caution": "The crystal's structure or ground state is in some doubt; see the notes after the results.", "values": {"filled_shells": {"Rb 4p": {"electrons_per_atom": 6.0, "centre_eV": -8.55, "lower_mark_eV": -8.7, "upper_mark_eV": -8.3}, "I 5p": {"electrons_per_atom": 1.8, "centre_eV": -6.96, "lower_mark_eV": -7.5, "upper_mark_eV": -4.2}, "Cl 3p": {"electrons_per_atom": 5.7, "centre_eV": -0.18, "lower_mark_eV": -0.7, "upper_mark_eV": 0.0}, "F 2p": {"electrons_per_atom": 5.5, "centre_eV": -3.71, "lower_mark_eV": -6.4, "upper_mark_eV": -1.9}}, "shares_within_0.3_eV_of_the_valence_band_top_percent": {"Cl 3p": 89, "F 2p": 7, "the rest": 4}, "shares_within_0.3_eV_of_the_conduction_band_bottom_percent": {"I 5p": 56, "F 2p": 29, "Cl 3p": 2, "the rest": 12}, "shares_of_the_highest_filled_state_percent": {"Cl 3p": 81, "F 2p": 12, "the rest": 6}, "shares_of_the_lowest_empty_state_percent": {"I 5p": 56, "F 2p": 29, "Cl 3p": 2, "the rest": 12}}, "structure": {"cell": {"a": 4.863, "b": 7.089, "c": 7.684, "alpha": 63.48, "beta": 60.74, "gamma": 77.68}, "sites": [["Rb", "1a", 0, 0, 0], ["Rb", "1a", 0.3678, 0.5754, 0.7111], ["I", "1a", 0.217, 0.2779, 0.3635], ["Cl", "1a", 0.7666, 0.9048, 0.7212], ["F", "1a", 0.1073, 0.2325, 0.1639], ["F", "1a", -0.065, 0.3532, 0.6482], ["F", "1a", 0.1033, 0.572, 0.2372], ["F", "1a", 0.474, 1.016, 0.375], ["F", "1a", 0.5768, 0.3803, 0.0856], ["F", "1a", 0.5071, 0.3539, 0.4272]], "relaxed_in": "r²SCAN", "starting_structure": "a calculated one from the Alexandria database"}, "ground_state": {"method": "r²SCAN", "program": "our DFT code", "energy_above_hull_meV_per_atom": 19, "magnetic_order": "none"}, "notes_on_the_results": {"notes": ["The highest energy at which Rb 4p holds most of the states is −8.40 eV, and the next band begins 0.95 eV above that.", "The remaining notes are on the crystal's structure and ground state.", "The crystal's relaxation moved far from the starting structure."]}, "run_times": {"this_property": ["Our DFT code, r²SCAN single point with density of states (10 atoms, 96 k-points, 972-point k-mesh for the density of states): 69 s on 16 vCPUs (Intel Xeon)."]}}